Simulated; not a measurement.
{"formula": "Mg4MnTe4S", "space_group": "I-4", "property": "infrared spectrum", "method": {"name": "r²SCAN+rVV10, from the harmonic vibrations at Γ and the Born charges, with those charges from Berry phases, and with the electronic permittivity in HSE06", "program": "dft", "known_error": "In our tests of r²SCAN on 200 measured infrared and Raman lines of 41 crystals, half of the frequencies were within 1.6% and nine in ten within 7%, soft ones worst, but no intensity was compared with a measurement; none of those tests was on a magnet."}, "notes": ["By symmetry, the optical modes are 6A, seen in Raman spectra alone; and 7B + 7E, seen in both Raman and infrared spectra.", "Only a few kinds of bond are examined in naming a mode's motion, so it may also stretch others.", "The lines are at their harmonic, transverse frequencies. Stability away from Γ wasn't calculated. Intensities are areas, averaged over directions and for a mole of the formula as it's written. A relative one has the largest as 100, and is null where symmetry forbids the line. Brackets give the direction of the field that is absorbed. Only the main shares of the kinetic energy are given.", "The values leave out spin–orbit coupling.", "The remaining notes are on the crystal's structure and ground state.", "Without a U, the gap in r²SCAN+rVV10 of a compound with moments on an open d shell can be several times too narrow.", "With spin–orbit coupling a gap in r²SCAN+rVV10 is usually too narrow, so it needn't be nearer the real one than the gap without.", "r²SCAN+rVV10 can choose the wrong magnetic order, or give one to a crystal that really has none."], "caution": "Some of these results are doubtful; see the notes after them.", "structure": {"cell": {"a": 9.867, "c": 6.258}, "sites": [["Mg", "8g", 0.0913, 0.3147, 0.4736], ["Mn", "2a", 0, 0, 0], ["Te", "8g", 0.0997, 0.7963, 0.7529], ["S", "2c", 0, 0.5, 0.25]], "relaxed_in": "r²SCAN+rVV10", "starting_structure": "a calculated one, made by putting other elements into a structure from the Materials Project or the Crystallography Open Database and relaxing it with the learned potential PET-OMat"}, "values": {"infrared_active_lines": 14, "strongest_line_cm-1": 317, "its_intensity_km_per_mol": 869, "total_intensity_km_per_mol": 2793, "highest_polar_longitudinal_frequency_cm-1": 346, "lines": [{"frequency_cm-1": 62, "symmetry": "A", "relative_intensity": null, "raman_active": true, "kinetic_energy": "Te 82%, Mg 18%"}, {"frequency_cm-1": 64, "symmetry": "E (⊥ c)", "relative_intensity": 0, "raman_active": true, "kinetic_energy": "Te 71%, Mn 17%"}, {"frequency_cm-1": 64, "symmetry": "B (∥ c)", "relative_intensity": 0, "raman_active": true, "kinetic_energy": "Te 78%"}, {"frequency_cm-1": 77, "symmetry": "A", "relative_intensity": null, "raman_active": true, "kinetic_energy": "Te 86%"}, {"frequency_cm-1": 85, "symmetry": "E (⊥ c)", "relative_intensity": 0, "raman_active": true, "kinetic_energy": "Te 80%"}, {"frequency_cm-1": 86, "symmetry": "B (∥ c)", "relative_intensity": 0, "raman_active": true, "kinetic_energy": "Te 70%, Mg 16%"}, {"frequency_cm-1": 119, "symmetry": "A", "relative_intensity": null, "raman_active": true, "kinetic_energy": "Te 99%"}, {"frequency_cm-1": 158, "symmetry": "B (∥ c)", "relative_intensity": 0, "raman_active": true, "kinetic_energy": "S 39%, Te 31%, Mg 29%"}, {"frequency_cm-1": 164, "symmetry": "E (⊥ c)", "relative_intensity": 2, "raman_active": true, "kinetic_energy": "S 38%, Mg 32%, Te 27%"}, {"frequency_cm-1": 189, "symmetry": "B (∥ c)", "relative_intensity": 10, "raman_active": true, "kinetic_energy": "Mn 71%, Te 28%"}, {"frequency_cm-1": 193, "symmetry": "E (⊥ c)", "relative_intensity": 24, "raman_active": true, "kinetic_energy": "Mn 69%, Te 28%"}, {"frequency_cm-1": 227, "symmetry": "A", "relative_intensity": null, "raman_active": true, "kinetic_energy": "Mg 81%, Te 19%"}, {"frequency_cm-1": 238, "symmetry": "E (⊥ c)", "relative_intensity": 76, "raman_active": true, "kinetic_energy": "Mg 85%"}, {"frequency_cm-1": 241, "symmetry": "B (∥ c)", "relative_intensity": 38, "raman_active": true, "kinetic_energy": "Mg 85%, Te 15%"}, {"frequency_cm-1": 244, "symmetry": "A", "relative_intensity": null, "raman_active": true, "kinetic_energy": "Mg 86%"}, {"frequency_cm-1": 250, "symmetry": "E (⊥ c)", "relative_intensity": 12, "raman_active": true, "kinetic_energy": "Mg 92%"}, {"frequency_cm-1": 256, "symmetry": "B (∥ c)", "relative_intensity": 15, "raman_active": true, "kinetic_energy": "Mg 96%"}, {"frequency_cm-1": 302, "symmetry": "A", "relative_intensity": null, "raman_active": true, "kinetic_energy": "Mg 99%", "motion": "stretches Mg–S"}, {"frequency_cm-1": 313, "symmetry": "B (∥ c)", "relative_intensity": 44, "raman_active": true, "kinetic_energy": "Mg 51%, S 48%", "motion": "stretches Mg–S"}, {"frequency_cm-1": 317, "symmetry": "E (⊥ c)", "relative_intensity": 100, "raman_active": true, "kinetic_energy": "Mg 51%, S 49%", "motion": "stretches Mg–S"}]}, "ground_state": {"method": "r²SCAN+rVV10", "program": "dft", "energy_above_hull_meV_per_atom": 36, "magnetic_order": "antiferromagnetic"}, "notes_on_the_results": {"notes": ["Those differ slightly, which adds to the error of any difference between the runs, and can by itself fail a check.", "The field's k-mesh was a little too coarse. So HSE06's response is corrected by half of the change that PBEsol+U shows from that mesh to a converged one, since HSE06's electronic permittivity changed by about that share in our tests. Uncorrected, the mean electronic permittivity is 4.87. In our tests HSE06's electronic permittivity was 5% below the measured one in MnO, and 7 to 25% below PBEsol+U's in four oxides.", "The Born charges, as means over directions and each element's atoms, are 1.96 for Mg, 1.71 for Mn, −1.82 for Te and −2.28 for S."]}, "run_times": {"this_property": ["r²SCAN+rVV10 finite-difference Γ-point phonons with their ground state (20 atoms, 24 k-points, spin-polarised): 3.6 min on 16 vCPUs (AMD EPYC).", "r²SCAN+rVV10 single point with Berry-phase polarisation, 17 runs (20 atoms, 45 k-points, spin-polarised): 39 s to 6.2 min each on 4 vCPUs, summing to 35 min.", "HSE06 single point (20 atoms, 8 k-points, spin-polarised): 43 s on 16 vCPUs (AMD EPYC).", "HSE06 DFPT permittivity and Born charges with their ground state (20 atoms, 8 k-points, spin-polarised): 26 min on 32 vCPUs (AMD EPYC).", "PBEsol+U single point, 2 runs (20 atoms, spin-polarised): 16 s (16 k-points) and 23 s (72 k-points) on 4 vCPUs.", "PBEsol+U single point with band energies, 2 runs (20 atoms, 72 k-points, spin-polarised): 26 s (bands at 3 k-points) and 2.3 min (bands at 38 k-points) on 4 vCPUs.", "PBEsol+U DFPT permittivity and Born charges with their ground state (20 atoms, 8 k-points, spin-polarised): 17 min on 4 vCPUs (Intel Xeon Platinum 8259CL).", "PBEsol+U DFPT permittivity and Born charges with their ground state (20 atoms, 24 k-points, further k-points of its own for the field's response, spin-polarised): 92 s on 4 vCPUs (Intel Xeon 6975P-C).", "Together these used 19 vCPU-hours."]}}